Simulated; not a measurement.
{"formula": "KPO3", "space_group": "P2_1/c", "property": "point defect", "of": {"defect": "Cl on O's site", "site": ["O", "4e", 0.2727, 0.5484, 0.0278]}, "method": {"name": "r²SCAN supercell at one k-point, searched from several starting structures in PBEsol, relaxed in VASP, given its energies by single points in our DFT code, corrected for its size, and set against HSE06's band edges", "program": "VASP 6.6.1 for the supercells' structures, with our DFT code for their energies, our DFT code for the band edges and the permittivity, and pydefect 0.10.1 for the correction", "known_error": "Twenty donors' levels were 0.15 eV from measured ones on average, but the seven deeper than 0.1 eV were 0.4 off and the worst 1.4; formation energies were 0.5 eV off for Schottky and Frenkel pairs, nearly all in halides, and a like calculation of neutral oxygen vacancies was 0.8 eV off. All those tests but the oxygen vacancies' had VASP's energies for the supercells, and not our DFT code's. The cells weren't relaxed again in our DFT code, which would usually change the energies only slightly. A capture's relaxation and emission peak are more sensitive to that."}, "notes": ["The remaining notes are on the crystal's structure and ground state.", "The gap in r²SCAN is typically 20 to 30% too narrow, by our tests."], "caution": "Some of these results are doubtful; see the notes after them.", "values": {"host_band_gap_eV": 7.04, "stable_charges": [1, -1], "transition_levels": [{"charges": "+1/-1", "above_valence_band_eV": 3.96, "below_conduction_band_eV": 3.08}], "formation_energy_with_fermi_level_at_valence_band_top_eV": {"+1": -2.16, "0": 2.0, "-1": 5.75}, "formation_energy_with_fermi_level_in_mid_gap_eV": 1.36, "growth_for_these_energies": {"favours_the_defect": "most", "chemical_potentials_from_elements_at_0_K_eV": {"Cl": -1.28, "O": -3.01}, "in_equilibrium_with": ["elemental P", "solid K₂P₄O₁₁ from our own calculations", "solid KCl from the Materials Project"]}, "capture_of_a_carrier": {"charge_before": -1, "captures": "hole", "zero_phonon_line_eV": 3.75, "relaxation_energy_eV": 1.68, "mean_phonon_energy_meV": 57, "huang_rhys_factor": null, "classical_barrier_to_nonradiative_capture_eV": 0.64, "emission_peak_if_radiative_eV": 2.08, "emission_width_at_300_K_eV": 0.81}}, "structure": {"cell": {"a": 7.371, "b": 11.976, "c": 11.913, "beta": 114.96}, "sites": [["K", "4e", 0.0746, 0.1425, 0.4198], ["K", "4e", 0.2282, 0.082, 0.8784], ["K", "4e", 0.3056, 0.744, 0.9002], ["P", "4e", 0.2495, 0.171, 0.1769], ["P", "4e", 0.2825, 0.5715, 0.6541], ["P", "4e", 0.3914, 0.5549, 0.1638], ["O", "4e", 0.1037, 0.2379, 0.2045], ["O", "4e", 0.1526, 0.6617, 0.6644], ["O", "4e", 0.1614, 0.045, 0.1437], ["O", "4e", 0.2727, 0.5484, 0.0278], ["O", "4e", 0.2846, 0.5737, 0.2439], ["O", "4e", 0.3175, 0.2096, 0.0824], ["O", "4e", 0.36, 0.5768, 0.5576], ["O", "4e", 0.439, 0.1505, 0.3094], ["O", "4e", 0.4678, 0.5553, 0.79]], "relaxed_in": "r²SCAN", "starting_structure": "a measured one from the Crystallography Open Database"}, "ground_state": {"method": "r²SCAN", "program": "our DFT code", "energy_above_hull_meV_per_atom": 0, "magnetic_order": "none"}, "notes_on_the_results": {"notes": ["Charges from +1 to −1 were calculated, in a supercell of 120 atoms whose images lie 11.9 Å apart. There, at one mean-value k-point, away from Γ, VASP relaxed 13 defect structures with PBEsol, and then, with r²SCAN, the best at each charge that the defect held. A relaxation stops, often at its first step in the second functional, once it is predicted to gain under 4 meV more in the first or 8 meV in the second, and that gain is counted. One that runs out of steps may have up to 50 meV left. The size correction (after Kumagai and Oba) uses a static permittivity of 4.8 to 5.5 by axis. Of three sites it is on the one that is lowest at a charge of +1, by 0.26 and 1.11 eV in PBEsol. Its other charges were started only there, and on another site its levels may differ. Of the nine sites that O has, only three were calculated.", "Aligned by the mean electrostatic potential, HSE06's valence-band top lies 0.84 eV below r²SCAN's, and its conduction-band bottom 0.29 eV above r²SCAN's, whose gap is 5.90 eV with the supercell's settings. Unless it is said below, a deep level stays put while those edges move, so its depth changes by that edge's shift.", "The formation energies and levels are from single points in our DFT code with r²SCAN, at the same k-point, on the structures that VASP relaxed: the perfect cell's and the defect's at charges of +1, 0 and −1. The elements' energies are our DFT code's too, as the chemical potentials are. The structures, the spins, the orbitals that decide which states count and the relaxation that follows a capture are VASP's. So are r²SCAN's own gap and band edges above, and the energy by which the perfect crystal traps a carrier, which therefore compares only roughly with the energies here.", "The level (+1/−1) takes more than one electron at once (negative U), and there the charge 0 lies 0.20 eV higher.", "At a charge of +1, it has 1 P at 2.00 Å, where O had 1 P at 1.48 Å, and lies 0.5 Å off the site. At a charge of −1, it has 4 K at 2.83 to 2.95 Å, 3 O at 2.99 to 3.44 Å and 1 P at 3.14 Å, where O had 1 P at 1.48 Å and 3 K at 2.73 to 3.09 Å, and lies 1.8 Å off the site.", "At a charge of −1 the defect can capture a hole from the valence-band top, which frees 3.75 eV. The atoms then move, by 6.5 amu^½ Å in mass-weighted distance, and give 1.68 eV to phonons, so the emission peaks at 2.08 eV. Of that relaxation, 0.40 eV is the correction for the cell's size, mostly for the ions' polarisation beyond it. The motion and its forces are only those within the cell. By the forces that set off that motion, the phonons' mean energy is 57 meV, and so the Huang–Rhys factor is 29. That makes the band 0.73 eV wide at half its height in the cold, and 0.81 eV at 300 K. The two states' parabolas cross 0.64 eV up, which is the classical barrier to capture without light. Any error in HSE06's gap passes into these energies. This capture is at the level (0/−1), 3.75 eV above the valence-band top and 3.28 eV below the conduction-band bottom. That isn't among the levels above, since the state at a charge of 0 misses being stable by 0.20 eV where it comes nearest. In that state, with one unpaired electron and 71% of the atoms' spin on one P and one Cl, it has 1 P at 2.54 Å and 4 K at 2.89 to 3.55 Å, where O had 1 P at 1.48 Å and 3 K at 2.73 to 3.09 Å, and lies 1.1 Å off the site. Stiff modes rule the phonons' mean energy, and far softer ones the atoms' motion, so that Huang–Rhys factor can't be trusted. The hole is taken from its band's edge, though by this method it first traps itself in this crystal, by 1.29 eV, which would lower the zero-phonon line by as much. In our tests in GaN, this method's emission peaks were 0.15 to 0.9 eV too low.", "Cl₂ and O₂ are taken as no richer than at 1000 K and 1 bar, and all else is at 0 K. With the Fermi level less than 2.16 eV above the valence-band top, or less than 1.29 eV below the conduction-band bottom, its energy is below zero, so it would form until it had pushed the Fermi level back. The supercell's shape and volume were held, and the strain around this Cl reaches its images, so the formation energies may be too high or too low.", "Only the nearest neighbours are listed, so longer bonds may be left out. HSE06 often makes so wide a gap too narrow, by a few tenths of an eV or, in the widest, by over 2 eV, so levels may lie further from one edge or both than is given, and one just inside the true gap may be missed. The edges' error also passes into the formation energies of charged states, and of those with a shallow or localised carrier.", "Another form of this crystal is 5 meV per atom lower, so this one may be unstable to a distortion that this supercell can't hold."]}, "run_times": {"this_property": ["Our DFT code, r²SCAN single point (60 atoms, 12 k-points): 10 s on 16 vCPUs (Intel Xeon).", "Our DFT code, HSE06 single point with band energies (60 atoms, 6 k-points, bands at 1 k-point): 5.4 min on 32 vCPUs (AMD EPYC).", "Our DFT code, r²SCAN single point with band energies (60 atoms, 24 k-points, bands at 4 k-points): 31 s on 16 vCPUs (Intel Xeon).", "Our DFT code, r²SCAN DFPT Γ-point phonons, permittivity and Born charges with their ground state (60 atoms, 12 k-points, further k-points of its own for the field's response): 4.8 min on 16 vCPUs (Intel Xeon).", "pydefect, finite-size charge corrections, 13 runs: 2 to 4 s each on 4 vCPUs, summing to 34 s.", "Our DFT code, r²SCAN single point, 4 runs (120 atoms, 1 k-point): from 74 s to 3.5 min (spin-polarised) on 4 vCPUs (Intel Xeon), summing to 8.7 min.", "Its runs, timed or not, include those on the perfect crystal, and any on an element, but not those behind its hull of competing phases."]}}